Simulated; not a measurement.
{"formula": "Sc3Ti2Zn3", "space_group": "Immm", "property": "Bader charges", "method": {"name": "r²SCAN, with Bader's analysis of the density", "program": "our DFT code", "known_error": "In our tests on over 100 crystals, our DFT code's and VASP's mean charges of an element differed by 0.01 e in the median, and by about 0.3 e at most, in perchlorates, where our DFT code's match a calculation with all the electrons."}, "notes": ["Sites are numbered by element in the order of the structure's list, and are given only where an element's atoms differ by 0.05 e or more.", "A Bader charge is not an oxidation state: in a salt it's usually smaller, and in an alloy it also counts how the atoms share the space.", "Our own script averages the atoms' charges, and gives any maximum of the density on a bond between two like atoms of a non-metal or metalloid to those atoms.", "Electrons between the atoms, as in an electride, count as an atom's unless the density has a maximum there.", "The remaining notes are on the crystal's structure and ground state.", "r²SCAN can give a metal moments that are too large, or that the real one lacks, and can choose the wrong order."], "caution": "The crystal's structure or ground state is in some doubt; see the notes after the results.", "structure": {"cell": {"a": 3.251, "b": 4.662, "c": 19.304}, "sites": [["Sc", "2a", 0, 0, 0], ["Sc", "4j", 0.5, 0, 0.3737], ["Ti", "4i", 0, 0, 0.2361], ["Zn", "2c", 0.5, 0.5, 0], ["Zn", "4j", 0.5, 0, 0.1224]], "relaxed_in": "r²SCAN", "starting_structure": "a calculated one from the Alexandria database"}, "values": {"mean_charges_e": {"Sc": 1.4, "Ti": 0.12, "Zn": -1.48}, "charges_of_unlike_sites_e": {"Sc1": 1.44, "Sc2": 1.38, "Zn1": -1.41, "Zn2": -1.52}, "mean_basin_volumes_Å3": {"Sc": 12.4, "Ti": 18.5, "Zn": 24.0}}, "ground_state": {"method": "r²SCAN", "program": "our DFT code", "energy_above_hull_meV_per_atom": 60, "magnetic_order": "antiferromagnetic"}, "notes_on_the_results": {"notes": ["The remaining notes are on the crystal's structure and ground state.", "In its magnetic order, a distortion strains the crystal by up to 0.2% and shifts atoms by up to 0.02 Å, which is averaged out in the structure that is given."]}, "run_times": {"this_property": ["Our DFT code, r²SCAN single point with Bader charges (16 atoms, 392 k-points, spin-polarised): 50 s on 16 vCPUs (AMD EPYC)."]}}